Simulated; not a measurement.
{"formula": "CdMnInBr5", "space_group": "C2/c", "property": "altermagnetism and spin splitting", "method": {"name": "r²SCAN+U+rVV10 (U = 1.7 eV on Mn)", "program": "dft", "known_error": "Its classing of a given order agreed with a second analysis for all 137 antiferromagnets in our tests, so it is as sure as the calculated order and structure."}, "notes": ["In the calculated order, spins are opposed in all of the Mn–Mn pairs at 5.60 Å and in none at 6.58 Å. The real crystal's pattern can be another.", "The remaining notes are on the crystal's structure and ground state.", "In our tests on five chlorides and bromides, the gap in r²SCAN with a U was up to 1.5 eV too narrow.", "r²SCAN+U+rVV10 can choose the wrong magnetic order, or give one to a crystal that really has none."], "structure": {"cell": {"a": 9.104, "b": 12.282, "c": 9.739, "beta": 111.13}, "sites": [["Cd", "4a", 0, 0, 0], ["Mn", "4e", 0, 0.3198, 0.25], ["In", "4e", 0, 0.6509, 0.25], ["Br", "4e", 0, 0.9112, 0.25], ["Br", "8f", 0.1278, 0.2039, 0.1134], ["Br", "8f", 0.1871, 0.4307, 0.458]], "relaxed_in": "r²SCAN+U+rVV10 (U = 1.7 eV on Mn)", "starting_structure": "a calculated one from the Alexandria database"}, "values": {"is_altermagnet": false, "largest_spin_moment_within_a_sphere_μB": 4.42}, "ground_state": {"method": "r²SCAN+U+rVV10", "program": "dft", "energy_above_hull_meV_per_atom": 72, "magnetic_order": "antiferromagnetic"}, "notes_on_the_results": {"notes": ["It isn't an altermagnet, since a translation takes one spin's atoms to the other's, which makes the two spins' bands the same at every k-point. None of the orders that were searched is one."]}}